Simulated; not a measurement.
{"formula": "Tl6ICl5", "space_group": "C2/m", "property": "phonon spectrum", "method": {"name": "harmonic phonons by finite displacements in r²SCAN+rVV10", "program": "Our DFT code for the forces and phonopy 4.13 for the interpolation, with our own scripts for the force constants and sums", "known_error": "In our tests of r²SCAN, 11 of 136 crystals with a measured structure had an imaginary mode, and in 7 crystals whose lowest mode was at 20i to 73i cm⁻¹, VASP's lay within 9 cm⁻¹ of it."}, "notes": ["The force constants are from frozen waves at 6 distinct wavevectors, on a superlattice that is at least 15 Å across.", "The LO–TO splitting is from Born charges and ε∞ found by perturbation theory in our DFT code with r²SCAN.", "The optical frequencies at Γ are without the shift of the longitudinal modes.", "The zone's boundary is listed only where a wave doubles the cell.", "The dispersion's lines are in the reciprocal axes of the conventional cell, and run from Γ up to the wave that doubles the primitive cell. A point with * is interpolated, which is least sure for the lowest branches, and can make a real mode imaginary. At ζ = 0 the longitudinal modes have their shift for that direction.", "A negative frequency is an imaginary one.", "Wavevectors q are in the reciprocal axes of the conventional cell. After ≡ comes the shortest equivalent one.", "The vibrations are calculated without spin–orbit coupling, which can shift them with such heavy atoms.", "The remaining notes are on the crystal's structure and ground state.", "Without spin–orbit coupling, the gap in r²SCAN+rVV10 of a halide of Tl or Pb is typically about 10% too narrow.", "With spin–orbit coupling a gap in r²SCAN+rVV10 is usually too narrow, so it needn't be nearer the real one than the gap without."], "caution": "Some of these results are doubtful; see the notes after them.", "structure": {"cell": {"a": 7.629, "b": 14.17, "c": 7.943, "beta": 111.82}, "sites": [["Tl", "4i", 0.2812, 0, 0.7545], ["Tl", "8j", 0.2302, 0.3236, 0.7318], ["I", "2a", 0, 0, 0], ["Cl", "2d", 0, 0.5, 0.5], ["Cl", "4g", 0, 0.3184, 0], ["Cl", "4h", 0, 0.1457, 0.5]], "relaxed_in": "r²SCAN+rVV10", "starting_structure": "a calculated one from the Alexandria database"}, "values": {"has_imaginary_modes": true, "most_imaginary_frequency_cm-1": -22, "most_imaginary_at": "q = (1, 0, 0) ≡ (0, 1, 0)", "highest_frequency_cm-1": 171, "optical_frequencies_at_gamma_cm-1": [-16, 20, 28, 30, 31, 32, 33, 34, 38, 38, 40, 53, 53, 55, 57, 62, 67, 67, 67, 74, 84, 92, 94, 97, 99, 108, 108, 110, 122, 128, 130, 137, 149], "highest_longitudinal_frequency_at_gamma_cm-1": 171, "frequencies_at_zone_boundary_cm-1": {"q = (1, 0, 0) ≡ (0, 1, 0)": [-22, 7, 10, 15, 17, 29, 29, 30, 31, 33, 34, 38, 38, 42, 50, 51, 53, 57, 63, 64, 67, 69, 75, 79, 83, 92, 96, 99, 108, 114, 114, 125, 133, 143, 147, 165], "q = (1/2, 1/2, 1/2)": [-10, 9, 12, 16, 20, 22, 27, 27, 28, 33, 34, 34, 38, 44, 51, 53, 57, 60, 61, 64, 69, 71, 72, 75, 88, 97, 99, 106, 108, 112, 118, 124, 131, 138, 142, 154], "q = (0, 0, 1/2)": [6, 20, 23, 24, 26, 27, 28, 29, 32, 33, 35, 39, 44, 47, 50, 50, 52, 53, 65, 67, 74, 75, 79, 84, 88, 89, 92, 92, 107, 121, 122, 125, 129, 139, 150, 167], "q = (1, 0, 1/2) ≡ (0, 1, 1/2)": [15, 20, 21, 23, 26, 27, 30, 32, 32, 33, 38, 40, 44, 45, 52, 53, 54, 55, 64, 68, 80, 83, 83, 85, 90, 92, 93, 100, 105, 115, 120, 121, 122, 126, 148, 154], "q = (1/2, 1/2, 0)": [16, 17, 21, 24, 26, 26, 29, 31, 33, 37, 38, 41, 44, 46, 48, 51, 52, 54, 64, 68, 79, 79, 84, 85, 89, 92, 93, 96, 99, 112, 120, 124, 133, 140, 143, 153]}, "dispersion_cm-1": {"(ζ, 0, 0)": {"ζ = 0": [-16, 0, 0, 0, 20, 29, 30, 31, 32, 33, 34, 38, 38, 40, 53, 53, 55, 57, 63, 67, 67, 72, 78, 90, 92, 94, 97, 105, 108, 110, 122, 128, 129, 137, 147, 157], "ζ = 1/2*": [15, 19, 24, 24, 26, 27, 29, 31, 31, 32, 36, 40, 41, 47, 51, 53, 53, 55, 64, 68, 79, 80, 82, 85, 85, 92, 92, 95, 102, 116, 122, 124, 128, 140, 142, 153], "ζ = 1": [-22, 7, 10, 15, 17, 29, 29, 30, 31, 33, 34, 38, 38, 42, 50, 51, 53, 57, 63, 64, 67, 69, 75, 79, 83, 92, 96, 99, 108, 114, 114, 125, 133, 143, 147, 165]}, "(0, ζ, 0)": {"ζ = 0": [-16, 0, 0, 0, 20, 28, 30, 31, 32, 33, 34, 38, 38, 40, 53, 54, 55, 57, 62, 67, 67, 74, 74, 84, 94, 97, 99, 107, 108, 108, 122, 127, 130, 137, 149, 167], "ζ = 1/2*": [-21, 8, 19, 19, 20, 21, 28, 30, 31, 33, 34, 34, 37, 39, 49, 54, 55, 61, 63, 64, 68, 72, 75, 77, 87, 94, 101, 105, 108, 113, 115, 127, 131, 144, 144, 166], "ζ = 1": [-22, 7, 10, 15, 17, 29, 29, 30, 31, 33, 34, 38, 38, 42, 50, 51, 53, 57, 63, 64, 67, 69, 75, 79, 83, 92, 96, 99, 108, 114, 114, 125, 133, 143, 147, 165]}, "(0, 0, ζ)": {"ζ = 0": [-16, 0, 0, 0, 20, 29, 30, 31, 32, 33, 34, 38, 38, 40, 53, 53, 55, 57, 65, 67, 67, 71, 76, 92, 93, 94, 97, 107, 108, 110, 122, 122, 128, 137, 146, 168], "ζ = 1/4*": [11, 13, 17, 19, 27, 27, 28, 30, 31, 32, 33, 36, 39, 47, 50, 51, 54, 62, 65, 66, 68, 77, 77, 81, 83, 93, 98, 100, 111, 112, 122, 123, 134, 135, 148, 168], "ζ = 1/2": [6, 20, 23, 24, 26, 27, 28, 29, 32, 33, 35, 39, 44, 47, 50, 50, 52, 53, 65, 67, 74, 75, 79, 84, 88, 89, 92, 92, 107, 121, 122, 125, 129, 139, 150, 167]}}, "density_of_states": {"bin_width_cm-1": 10, "percent_of_modes": [2, 6, 12, 14, 7, 7, 9, 7, 6, 6, 6, 4, 4, 4, 3, 2, 1], "percent_imaginary": 1.6}, "mean_frequency_cm-1": null, "zero_point_energy_meV_per_atom": null, "vibrational_entropy_J_per_K_mol_atoms": null, "isochoric_heat_capacity_J_per_K_mol_atoms": null}, "ground_state": {"method": "r²SCAN+rVV10", "program": "our DFT code", "energy_above_hull_meV_per_atom": 42, "magnetic_order": "none"}, "notes_on_the_results": {"notes": ["There are imaginary modes at 3 of the 6 wavevectors that were calculated. The lowest calculated mode is 22i cm⁻¹ at the zone-boundary point q = (1, 0, 0) ≡ (0, 1, 0). It has 54% of its kinetic energy on Cl and 45% on Tl. Cl moves furthest. So the crystal would probably distort at 0 K, unless zero-point motion prevents it. Heat can make such a structure stable, which harmonic phonons can't show.", "The sums over the modes don't count as values, since they need every mode to be real. With every imaginary mode, which is 1.6% of all, taken as a real one of the same size, the sums over the zone give a mean frequency of 68 cm⁻¹, a zero-point energy of 12.7 meV per atom, and at 298 K an entropy of 58.4 and a heat capacity of 24.6 J/(K·mol of atoms)."]}, "run_times": {"this_property": ["Our DFT code, r²SCAN+rVV10 single point (12 atoms, 4×4×4 k-mesh): 74 s on 4 vCPUs (Intel Xeon).", "Our DFT code, r²SCAN+rVV10 single point, 98 runs: from 7 s (12 atoms, 4×4×4 k-mesh) to 98 s (24 atoms, 32 k-points) on 16 vCPUs, summing to 44 min.", "Our DFT code, r²SCAN DFPT permittivity and Born charges with their ground state (12 atoms, 36 k-points, 108-point k-mesh for the density and further k-points of its own for the field's response): 2.0 min on 16 vCPUs (Intel Xeon).", "phonopy, phonon spectrum and thermal properties from given force constants (12 atoms): 4 s on 4 vCPUs (AMD EPYC).", "phonopy, phonon density of states from given force constants (12 atoms): 2 s on 4 vCPUs (AMD EPYC).", "phonopy, phonon dispersion from given force constants (12 atoms): 2 s on 4 vCPUs (AMD EPYC).", "Together these used 12 vCPU-hours."]}}